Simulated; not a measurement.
{"formula": "Bi2CdS4", "space_group": "C2/m", "property": "an insulator's gap by self-consistent GW, with excitons in the screening", "method": {"name": "QSGW with the vertex, starting from the crystal as relaxed in r²SCAN+rVV10", "program": "Our DFT code; VASP 6.6.1", "in_general": "Quasiparticle self-consistent GW, with a vertex that adds the attraction between electrons and holes to its screening, and so removes most of plain QSGW's excess. A like method missed measured gaps by 0.3 eV on average over 101 crystals (Großmann and colleagues, 2025). Spin–orbit coupling and phonons, which both narrow gaps, are left out. Our DFT code calculates the first step and VASP the further cycles. Our own scripts extrapolate the first step in plane waves and k-points, add the cycles' change, corrected for their coarse mesh, and interpolate onto denser bands."}, "structure": {"cell": {"a": 13.032, "b": 3.976, "c": 14.695, "beta": 116.31}, "sites": [["Bi", "4i", 0.2157, 0, 0.3683], ["Bi", "4i", 0.3485, 0, 0.1414], ["Cd", "2a", 0, 0, 0], ["Cd", "2c", 0, 0, 0.5], ["S", "4i", 0.0054, 0, 0.1762], ["S", "4i", 0.1761, 0, 0.6828], ["S", "4i", 0.3348, 0, 0.9573], ["S", "4i", 0.3933, 0, 0.5565]], "relaxed_in": "r²SCAN+rVV10", "starting_structure": "a calculated one from the Open Quantum Materials Database"}, "values": {"band_gap_by_QSGW_with_the_vertex_in_eV": null, "least_direct_gap_by_QSGW_with_the_vertex_in_eV": null}, "notes_on_the_results": {"notes": ["QSGW with the vertex: no result. With the vertex the cycles or their screening don't settle, or the gap closes, on 6 k-points. It counts as no value, but in a run on 6 k-points, with no correction, the gap in successive cycles was 1.67, 0.81, −0.07, −0.01, −0.19, −0.19 eV. In the last three the vertex multiplied ε∞ by 1.91, 22.76, 1.98, whereas a sound run has a steady factor of between 1 and 1.5. So coarse a mesh may be the cause.", "Plain QSGW, by VASP on top of our DFT code's G₀W₀ and without spin–orbit coupling or phonons, does give a gap. Between the two edge states HSE06 gives a gap of 1.98 eV, one step of GW from it gives 2.13 and QSGW gives 2.23. The last figure's numerical error is about ±0.23 eV. Spin–orbit coupling on Bi can narrow the gap by tenths of an eV or more where its p or d states form a band edge, above all a degenerate one."]}, "run_times": {"this_calculation": ["Our DFT code, G₀W₀@HSE06 quasiparticle energies with their ground state (14 atoms, 5 k-points, 849 bands, 100 eV screening cutoff): 60 s on 4 vCPUs (AMD EPYC).", "Our DFT code, G₀W₀@HSE06 quasiparticle energies with their ground state (14 atoms, 24 k-points, 849 bands, 100 eV screening cutoff): 2.6 min on 16 vCPUs (Intel Xeon).", "Our DFT code, G₀W₀@r²SCAN quasiparticle energies with their ground state, 2 runs (14 atoms, 4 k-points): 18 s (849 bands, 100 eV screening cutoff) and 29 s (924 bands, 105 eV screening cutoff) on 4 vCPUs (AMD EPYC).", "Our DFT code, G₀W₀@r²SCAN quasiparticle energies with their ground state (14 atoms, 4 k-points, 1,733 bands, 165 eV screening cutoff): 22 s on 16 vCPUs (AMD EPYC).", "Our DFT code, G₀W₀@r²SCAN quasiparticle energies with their ground state (14 atoms, 4 k-points, 3,339 bands, 260 eV screening cutoff): 2.5 min on 60 vCPUs (AMD EPYC).", "Our DFT code, r²SCAN+rVV10 single point with band energies (14 atoms, 36 k-points, bands at 6 k-points): 6 s on 4 vCPUs (AMD EPYC)."]}}